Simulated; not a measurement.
{"formula": "C12H13BrO3", "space_group": "P2_1", "property": "refractive index and optical absorption", "method": {"name": "r²SCAN+rVV10 by independent particles, moved to HSE06's gap, without excitons, local fields, phonons or spin–orbit coupling", "program": "dft", "known_error": "In our tests on three crystals of molecules or rare-gas atoms the refractive index was 6 to 9% too high, partly because their relaxed cells are denser than the measured ones."}, "notes": ["The onsets rest on HSE06's gap, which is too narrow in such crystals, and leave out excitons, which lower a real edge and so take back much of that error, or reverse it. In our two tests, that gap lay 0.3 and 0.4 eV above the measured edge of absorption.", "Coordinates of k are in the reciprocal axes of the conventional cell.", "The remaining notes are on the crystal's structure and ground state.", "In a crystal of molecules, the gap in r²SCAN+rVV10 was typically 35 to 45% narrower than by G₀W₀ in our tests."], "structure": {"cell": {"a": 5.681, "b": 7.561, "c": 12.499, "beta": 100.33}, "sites": [["C", "2a", 0.0151, 0, 0.2008], ["C", "2a", 0.0562, 0.1088, 0.1164], ["C", "2a", 0.0501, 0.6658, 0.2257], ["C", "2a", 0.0776, 0.4556, 0.3897], ["C", "2a", 0.0992, 0.7462, 0.9212], ["C", "2a", 0.1814, 0.5346, 0.7494], ["C", "2a", 0.1765, 0.8454, 0.2352], ["C", "2a", 0.2096, 0.5517, 0.3103], ["C", "2a", 0.2964, 0.7744, 0.8724], ["C", "2a", 0.3257, 0.6508, 0.4963], ["C", "2a", 0.3386, 0.6717, 0.7854], ["C", "2a", 0.3692, 0.6877, 0.3826], ["H", "2a", 0.0279, 0.6109, 0.1438], ["H", "2a", 0.0656, 0.8295, 0.9873], ["H", "2a", 0.1133, 0.9353, 0.6416], ["H", "2a", 0.128, 0.181, 0.7537], ["H", "2a", 0.1001, 0.2214, 0.4583], ["H", "2a", 0.2116, 0.0867, 0.0787], ["H", "2a", 0.2114, 0.4549, 0.6809], ["H", "2a", 0.3218, 0.8443, 0.1873], ["H", "2a", 0.3134, 0.457, 0.2726], ["H", "2a", 0.3247, 0.7714, 0.5438], ["H", "2a", 0.4578, 0.5589, 0.5397], ["H", "2a", 0.4924, 0.6954, 0.747], ["H", "2a", 0.4412, 0.179, 0.624], ["O", "2a", 0.0898, 0.5738, 0.4803], ["O", "2a", 0.1956, 0.2972, 0.4193], ["O", "2a", 0.2775, 0.8585, 0.3481], ["Br", "2a", 0.4844, 0.4555, 0.0693]], "relaxed_in": "r²SCAN+rVV10", "starting_structure": "a measured one from the Crystallography Open Database"}, "values": {"refractive_index_at_long_wavelengths": 1.73, "electronic_permittivity": 3.01, "refractive_index_at_589_nm": 1.77, "refractive_index_at_589_nm_by_polarisation": {"at 32° from c": 1.72, "along b": 1.78, "at 22° from a": 1.79}, "birefringence_at_long_wavelengths": 0.065, "birefringence_at_589_nm": 0.073, "abbe_number": 32, "onset_of_direct_absorption_at_1_per_μm_eV": 5.16, "onset_above_band_gap_eV": 0.0, "onset_of_direct_absorption_at_10_per_μm_eV": 5.18, "direct_absorption_at_589_nm_per_μm": 0, "efficiency_of_an_ideal_solar_cell_0.5_μm_thick_by_direct_absorption_percent": 0.0}, "ground_state": {"method": "r²SCAN+rVV10", "program": "dft", "energy_above_hull_meV_per_atom": 213, "magnetic_order": "none"}, "notes_on_the_results": {"notes": ["Every transition is moved up by 0.88 eV, which makes the least direct gap 5.16 eV, as in HSE06. That is also its band gap.", "The transition across r²SCAN+rVV10's least direct gap, at a point near k = (0.5, 0.39, −0.39), is weak: its Kane energy 2|p|²/m is 0.42 eV, as a mean over polarisations. Several states lie at each end, and the Kane energy is summed over those at one end. The first transition at that point whose mean Kane energy is 1 eV or more lies 0.29 eV higher. But absorption is strong just above that gap, so the transition across the least direct gap doesn't describe the edge.", "Up to 12 eV, the mean ε₂, smoothed by 0.1 eV, has peaks of 3.6 at 5.5 eV, 3.6 at 6.1 eV and 0.86 at 7.6 eV.", "The remaining notes are on the crystal's structure and ground state.", "Its volume ends 7% smaller than in the measured structure from which it began. The calculation leaves out thermal and zero-point expansion."]}, "run_times": {"this_property": ["HSE06 single point with band energies (58 atoms, 18 k-points, bands at 8 k-points): 1.9 min on 16 vCPUs (Intel Xeon).", "r²SCAN+rVV10 single point with independent-particle optics (58 atoms, 36 k-points, 18-point k-mesh for the optics, 219 bands, k·p interpolation between the k-points): 26 s on 16 vCPUs (AMD EPYC).", "r²SCAN+rVV10 single point with independent-particle optics (58 atoms, 36 k-points, 1 k-point for the optics, 85 empty bands): 50 s on 16 vCPUs (Intel Xeon).", "Together these used 51 vCPU-minutes."]}}